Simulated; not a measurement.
{"formula": "Ru2TiSn", "space_group": "P4/mmm", "property": "Mössbauer parameters", "of": {"nucleus": "119Sn"}, "method": {"name": "r²SCAN", "program": "dft", "known_error": "In our tests its isomer shifts missed 27 measured ones by 0.12 mm/s on average, and its splittings were typically a quarter off, and too large for tin(II)."}, "notes": ["The parameters are for atoms at rest. Velocities are for the γ ray of 23.87 keV. The splitting has the sign of eQVzz, for the excited level's tabulated quadrupole moment Q of −132 mb (Stone, IAEA, INDC(NDS)-0833, 2021).", "The isomer shift is against CaSnO₃ or SnO₂, from the density at the nucleus by a straight line that is fitted to the measured shifts of 27 sites. How well it ranks similar crystals hasn't been tested.", "Spin–orbit coupling is left out, which can move the gradients at and beside Sn. In our tests it moved some heavy elements' by next to nothing, and Bi's in Bi₂Se₃ by over half."], "values": {"sites": {"Sn": {"isomer_shift_mm_per_s": 1.16, "quadrupole_splitting_mm_per_s": -0.66, "Vzz_1e21_V_per_m2": 7.92, "asymmetry": 0, "Vzz_axis": "along c"}}}, "structure": {"cell": {"a": 4.381, "c": 3.193}, "sites": [["Ru", "2e", 0, 0.5, 0.5], ["Ti", "1a", 0, 0, 0], ["Sn", "1c", 0.5, 0.5, 0]], "relaxed_in": "r²SCAN", "starting_structure": "a calculated one from the Open Quantum Materials Database"}, "ground_state": {"method": "r²SCAN", "program": "dft", "energy_above_hull_meV_per_atom": 88, "magnetic_order": "none"}, "notes_on_the_results": {"notes": ["By Löwdin's projections, Sn's valence shell holds 1.20 s and 2.85 p electrons, of which the p orbital along the axis of Vzz holds 0.84 electrons, and the two across it 1.00 each on average. These counts move charge from anions to cations, so they compare only between sites with like neighbours, and to about 0.03 electron. In our tests an imbalance of under 0.2 electron followed the gradient poorly. In a few test crystals an s electron was worth about +3.6 mm/s of shift, and a p electron −0.4.", "The remaining notes are on the crystal's structure and ground state.", "The crystal lies 88 meV per atom above another structure of this formula, one from the Materials Project in space group Fm-3m."]}, "run_times": {"this_property": ["r²SCAN single point with electric field gradients (4 atoms, 16,200 k-points): 16 s on 16 vCPUs (AMD EPYC).", "r²SCAN single point with electric field gradients (4 atoms, 6,084 k-points): 12 s on 4 vCPUs (AMD EPYC).", "r²SCAN single point (4 atoms, 3,388 k-points): 18 s on 4 vCPUs (AMD EPYC).", "Together these used 6.3 vCPU-minutes."]}}